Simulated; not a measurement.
{"formula": "C10H12F4I2N2O2", "space_group": "P2_1/c", "property": "Bader charges", "method": {"name": "r²SCAN+rVV10, with Bader's analysis of the density", "program": "our DFT code", "known_error": "In our tests on over 100 crystals, our DFT code's and VASP's mean charges of an element differed by 0.01 e in the median, and by about 0.3 e at most, in perchlorates, where our DFT code's match a calculation with all the electrons."}, "notes": ["Sites are numbered by element in the order of the structure's list, and are given only where an element's atoms differ by 0.05 e or more.", "A Bader charge is not an oxidation state: in a salt it's usually smaller, and in an alloy it also counts how the atoms share the space.", "Our own script averages the atoms' charges, and gives any maximum of the density on a bond between two like atoms of a non-metal or metalloid to those atoms.", "The values leave out spin–orbit coupling.", "The remaining notes are on the crystal's structure and ground state.", "In a crystal of molecules, the gap in r²SCAN+rVV10 was typically 35 to 45% narrower than by G₀W₀ in our tests."], "values": {"mean_charges_e": {"C": 0.42, "H": 0.06, "O": -0.61, "N": -0.68, "I": 0.2, "F": -0.68}, "charges_of_unlike_sites_e": {"C1": 1.13, "C2": 0.02, "C3": 0.01, "C4": 0.46, "C5": 0.46, "H1": 0.06, "H2": 0.04, "H3": 0.04, "H4": 0.06, "H5": 0.07, "H6": 0.1}, "mean_basin_volumes_Å3": {"C": 8.1, "H": 6.6, "O": 15.2, "N": 9.6, "I": 46.6, "F": 14.1}}, "structure": {"cell": {"a": 8.549, "b": 11.794, "c": 8.153, "beta": 117.58}, "sites": [["C", "4e", 0.0651, 0.0096, 0.461], ["C", "4e", 0.2555, 0.5222, 0.6454], ["C", "4e", 0.3065, 0.7081, 0.405], ["C", "4e", 0.3786, 0.5158, 0.5644], ["C", "4e", 0.4019, 0.5987, 0.4581], ["H", "4e", 0.1706, 0.0526, 0.1059], ["H", "4e", 0.1749, 0.5982, 0.6032], ["H", "4e", 0.1929, 0.7088, 0.431], ["H", "4e", 0.2635, 0.7239, 0.2588], ["H", "4e", 0.3306, 0.5201, 0.7964], ["H", "4e", 0.3949, 0.7228, -0.0167], ["O", "4e", 0.454, 0.1583, 0.2049], ["N", "4e", 0.4762, 0.0816, 0.1042], ["I", "4e", 0.2184, 0.1661, 0.5598], ["F", "4e", 0.0252, 0.5109, 0.2255], ["F", "4e", 0.1785, 0.5784, 0.0104]], "relaxed_in": "r²SCAN+rVV10", "starting_structure": "a measured one from the Crystallography Open Database"}, "ground_state": {"method": "r²SCAN+rVV10", "program": "our DFT code", "energy_above_hull_meV_per_atom": 398, "magnetic_order": "none"}, "run_times": {"this_property": ["Our DFT code, r²SCAN+rVV10 single point with Bader charges (64 atoms, 60 k-points): 55 s on 16 vCPUs (Intel Xeon)."]}}